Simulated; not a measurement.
{"material": "amorphous Ge₁₈Sb₆Se₇₆", "nominal_atomic_percent": {"Ge": 18.0, "Sb": 6.0, "Se": 76.0}, "how_its_cells_were_made": "A learned potential (a NEP) cooled 6 melts of about 100 atoms (starting temperature 1200 K) at 0.7 K/ps, under 0.3 GPa, and another, PET-MAD, annealed them. VASP, in r²SCAN+rVV10 without spin, then relaxed each glass's atoms and volume at 0 K. The melts were cooled under a load, which was chosen to bring six trial glasses near their measured densities. So fast a quench leaves more disorder than a real glass has, and the composition may really crystallise or unmix.", "cell": "Number 4 of 6. One cell's values scatter about the glass's.", "atoms_in_the_cell": {"Ge": 18, "Sb": 6, "Se": 76}, "structure": {"method": "A learned potential's quench, last relaxed in r²SCAN+rVV10 by our DFT code.", "cubic_cell_side_angstrom": 14.382, "positions_angstrom": {"Ge": [[9.68, 0.47, 8.88], [3.93, 12.34, 10.46], [4.01, 6.88, 13.46], [12.88, 3.98, 3.39], [7.24, 5.54, 6.35], [0.27, 12.16, 10.8], [11.03, 10.4, 2.38], [9.15, 1.1, 0.94], [2.96, 7.6, 6.01], [1.9, 0.24, 3.58], [6.55, 7.8, 1.2], [13.91, 12.55, 2.38], [0.02, 9.05, 1.35], [4.76, 10.85, 7.27], [10.73, 0.24, 12.22], [6.48, 1.01, 2.24], [9.09, 8.59, 13.91], [12.98, 5.58, 0.29]], "Sb": [[7.22, 11.12, 2.44], [13.02, 8.62, 10.81], [3.59, 3.3, 13.66], [10.09, 8.39, 6.85], [8.97, 5.47, 9.25], [4.56, 1.42, 10.45]], "Se": [[3.15, 8.97, 14.26], [5.34, 5.07, 10.55], [5.07, 5.92, 0.99], [5.04, 4.65, 6.23], [0.81, 7.36, 4.99], [8.77, 6.91, 1.16], [8.18, 13.73, 7.46], [1.64, 2.55, 8.67], [6.6, 12.15, 4.82], [4.78, 12.28, 1.56], [0.73, 4.01, 2.49], [11.78, 5.76, 2.31], [11.82, 13.48, 6.95], [8.1, 6.45, 4.34], [13.19, 5.02, 11.43], [11.45, 1.37, 7.51], [0.9, 7.81, 8.45], [11.36, 1.97, 0.96], [0.29, 11.25, 0.54], [11.62, 1.98, 3.31], [0.04, 4.3, 8.73], [5.42, 14.26, 0.49], [0.44, 11.94, 4.48], [9.01, 13.85, 13.63], [2.92, 13.69, 8.74], [12.92, 10.98, 11.91], [9.36, 9.81, 3.83], [3.06, 9.96, 5.86], [6.79, 9.35, 13.75], [5.78, 13.61, 11.22], [12.65, 10.49, 8.69], [1.22, 8.62, 10.65], [10.08, 2.52, 11.71], [6.93, 10.43, 6.42], [0.84, 0.46, 5.72], [7.45, 2.81, 0.98], [5.82, 7.01, 11.81], [9.7, 10.32, 9.0], [5.87, 3.37, 12.15], [8.37, 1.97, 10.2], [10.49, 13.19, 10.36], [11.58, 12.72, 2.59], [11.17, 6.69, 8.55], [13.73, 7.72, 13.85], [13.05, 0.35, 12.9], [4.46, 13.23, 6.99], [2.2, 8.23, 1.94], [4.54, 10.23, 9.55], [9.82, 13.01, 5.85], [5.76, 9.03, 3.02], [0.48, 11.55, 8.51], [2.52, 1.57, 12.05], [11.37, 5.17, 12.97], [14.35, 3.62, 0.25], [4.25, 6.14, 4.6], [8.51, 14.35, 2.94], [9.72, 7.76, 11.76], [5.31, 1.33, 4.26], [10.31, 6.21, 5.06], [10.53, 10.4, 0.04], [1.04, 4.96, 5.37], [2.45, 5.36, 12.6], [12.48, 9.62, 6.48], [13.95, 0.06, 10.74], [2.66, 12.36, 3.55], [12.84, 9.02, 3.12], [12.54, 3.31, 9.84], [2.9, 6.56, 8.15], [13.17, 4.37, 5.71], [8.31, 9.26, 10.52], [8.48, 3.79, 7.3], [2.22, 2.33, 6.42], [0.32, 0.34, 1.81], [7.36, 7.19, 8.09], [3.33, 2.15, 3.29], [2.3, 12.01, 12.12]]}}, "density": {"method": "The volume that VASP's r²SCAN+rVV10 gave after the learned potential's quench.", "known_error": "It was about 4% under the measured density in 32 chalcogenide glasses and films.", "g_per_cm3": 4.49}, "thermal_conductivity": {"method": "Calculated by the harmonic theory of Allen and Feldman, in r²SCAN+rVV10 without spin, by our plane-wave PAW DFT code. That relaxed the cell's atoms again at its volume, to 0.003 eV/Å, and found its force constants by perturbation theory, at 300 eV and Γ. They were interpolated to 4×4×4 wavevectors, with the long-ranged forces of the Born charges. A mode's diffusivity sums its couplings to the others by the heat flux, and we gave that sum's delta function a Gaussian's standard deviation of 0.37 meV, which is four spacings of the lower half of the modes. The modes have Bose–Einstein statistics, and the structure is frozen at every temperature. Anharmonicity, the long free paths of sound waves, any electrons' heat and a film's interfaces are left out.", "known_error": "It usually reads low, and it failed its check on changes. For about 35 chalcogenide glasses and films at room temperature, it gave a median of about 0.75 of the measured value, and 0.6 to 1.15 for eight in ten. Most bulk selenides read about 0.7, as did Ge₂Sb₂Te₅, the best-measured film, while one laboratory's films and two Te-rich glasses mostly read high. It followed the changes among bulk Ge–Ga–Se glasses, but among like tellurides it did worse than assuming none. Other temperatures are unchecked, and many such glasses soften or crystallise below 600 K.", "at_300_k_w_per_m_k": 0.155, "along_x_y_and_z_at_300_k_w_per_m_k": [0.168, 0.156, 0.143], "by_temperature_w_per_m_k": {"100 K": 0.141, "150 K": 0.149, "200 K": 0.153, "250 K": 0.154, "300 K": 0.155, "400 K": 0.156, "500 K": 0.157, "600 K": 0.157}}, "dielectric_response": {"method": "Perturbation theory in r²SCAN+rVV10 by our DFT code, on one shifted k-point, with the ions' part from the harmonic modes at Γ. One soft mode can dominate that part in a cell.", "known_error": "These weren't checked against measurements, and defect levels in a quenched cell's gap can inflate them. In 99 chalcogenide cells the electronic constant was a median 6% above that of a method in VASP, and the static one 9%. In this cell, the program warned that the k-points may be too few for this response.", "electronic_dielectric_constant": 8.02, "static_dielectric_constant": 15.2, "mean_born_charges_e": {"Ge": 2.47, "Sb": 3.1, "Se": -0.83}}, "run_times": ["r²SCAN+rVV10 relaxation, perturbation theory with a field and Allen–Feldman sums in our DFT code (100 atoms): 1,142 s on 16 vCPUs (AMD EPYC)."]}